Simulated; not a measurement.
{"formula": "NaBiTe2", "space_group": "R-3m", "property": "refractive index and optical absorption", "method": {"name": "r²SCAN+rVV10 by independent particles, moved to HSE06's gap, without excitons, local fields, phonons or spin–orbit coupling", "program": "dft", "known_error": "In our test on PbTe, whose gap spin–orbit coupling nearly closes, this method falsely made it a solar cell of 28% efficiency."}, "notes": ["If p, d or f levels of Bi and Te form a band edge, spin–orbit coupling mixes them, which can brighten a weak or forbidden transition, though not one that parity forbids.", "The onsets share the error of HSE06's gap. In our tests on 56 compounds of Tl, Pb or Bi, HSE06 without spin–orbit coupling missed the measured gap by 0.5 eV on average, and was usually too wide.", "Coordinates of k are in the reciprocal axes of the conventional cell.", "The remaining notes are on the crystal's structure and ground state.", "Without spin–orbit coupling, the gap in r²SCAN+rVV10 of a compound of Pb, Bi or Po can be far wider than the real one, as it is in PbTe and Bi₂Te₃.", "With spin–orbit coupling a gap in r²SCAN+rVV10 is usually too narrow, so it needn't be nearer the real one than the gap without."], "caution": "Some of these results are doubtful; see the notes after them.", "values": {"refractive_index_at_long_wavelengths": 3.6, "electronic_permittivity": 12.9, "refractive_index_at_589_nm": 5.17, "refractive_index_at_589_nm_by_polarisation": {"across c": 5.6, "along c": 4.17}, "birefringence_at_long_wavelengths": 0.37, "birefringence_at_589_nm": 1.427, "abbe_number": null, "onset_of_direct_absorption_at_1_per_μm_eV": 1.94, "onset_above_band_gap_eV": 0.35, "onset_of_direct_absorption_at_10_per_μm_eV": 2.06, "direct_absorption_at_589_nm_per_μm": 12, "efficiency_of_an_ideal_solar_cell_0.5_μm_thick_by_direct_absorption_percent": 19.4}, "structure": {"cell": {"a": 4.455, "c": 22.524}, "sites": [["Na", "3a", 0, 0, 0], ["Bi", "3b", 0, 0, 0.5], ["Te", "6c", 0, 0, 0.2468]], "relaxed_in": "r²SCAN+rVV10", "starting_structure": "a calculated one from the Materials Project"}, "ground_state": {"method": "r²SCAN+rVV10", "program": "dft", "energy_above_hull_meV_per_atom": 0, "magnetic_order": "none"}, "notes_on_the_results": {"notes": ["Spin–orbit coupling takes much of HSE06's gap, so this spectrum, which lacks it, may be far from the real one.", "Every transition is moved up by 0.21 eV, which makes the least direct gap 1.85 eV, as in HSE06. The band gap in HSE06 is 1.59 eV, and without phonons nothing is absorbed between the two.", "The transition across r²SCAN+rVV10's least direct gap, at the zone-boundary point k = (0, 0, 1.5), is weak: its Kane energy 2|p|²/m is 0.78 eV, as a mean over polarisations (0.00 across c and 2.3 along c). The first transition at that point whose mean Kane energy is 1 eV or more lies 0.09 eV higher.", "The polarisations' onsets lie close together: their spread, from where one reaches 1 per μm to where all do, is 0.05 eV.", "Up to 9 eV, the mean ε₂, smoothed by 0.1 eV, has peaks of 32 at 3.2 eV, 2.9 at 5.8 eV and 4.7 at 7.4 eV.", "Light of 589 nm lies above the direct gap, so the index there is the real part of a complex one, which we haven't tested and which can change fast with the wavelength. The mean index rises by 0.6435 from 656 to 486 nm, for an Abbe number of 6.5, which doesn't count, since the crystal absorbs at or near those wavelengths.", "Sunlight (AM1.5G) offers 25.7 mA/cm² above the band gap of 1.59 eV, of which a film 500 nm thick on a mirror, with no reflection at its front, absorbs 16.4 by direct transitions. With only the radiative loss of a perfect absorber with that gap, a film's efficiency would be 19.4%.", "Spin–orbit coupling, which is left out, narrows the least direct gap by 1.00 eV, and may move the onsets by as much. A solar cell's efficiency could be far from this one."]}, "run_times": {"this_property": ["HSE06 single point with band energies (4 atoms, 108 k-points, bands at 4 k-points): 10 s on 16 vCPUs (AMD EPYC).", "r²SCAN+rVV10 single point with independent-particle optics (4 atoms, 196 k-points, 52 bands, k·p interpolation between the k-points): 24 s on 4 vCPUs (Intel Xeon).", "r²SCAN+rVV10 single point with independent-particle optics (4 atoms, 196 k-points, 1 k-point for the optics, 9 empty bands): 13 s on 4 vCPUs (Intel Xeon).", "Together these used 5.1 vCPU-minutes."]}}